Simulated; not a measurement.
{"pair": "Br–La", "atomic_numbers": [35, 57], "series": ["Short-range repulsion between Br and another atom", "Short-range repulsion between La and another atom"], "about": "The energy of two neutral atoms as they're pushed together, over that of the separate atoms in the same method. It sets how an ion scatters and slows in plasma etching, sputtering and implantation. Each value is that of the lowest electronic state found with the nuclei at rest. A real collision can be too fast to stay in that state, and can eject electrons, and in a solid the neighbours change the last few eV.", "method": "All-electron calculations in PySCF, spin-unrestricted, with scalar relativity (spin-free X2C), Gaussian nuclei, density fitting and no spin–orbit coupling. The basis is Dyall's uncontracted all-electron triple-zeta one, to which we added even-tempered diffuse functions, and d and f functions in its gaps. It has no counterpoise correction. Of the functionals, r²SCAN is the main one, and only ωB97M-V has a term for dispersion.", "search": "At each distance r²SCAN searched the spins and the numbers of filled σ, π, δ and φ orbitals, in the like double-zeta basis, with real orbitals and the symmetry C2v. It moved one electron at a time, tried the neighbouring distances' configurations and orbitals, and tried opposite spins on the two atoms. The other methods ranked up to twelve of its configurations within 2 eV of its lowest, in that basis. Its own lowest few and each of theirs were then run in the triple-zeta basis, where each method gives its lowest. They all start from r²SCAN's orbitals, so they can miss a state that it puts higher or lacks, as where Hartree–Fock would part the two spins further, or slide into another of the same symmetry. No solution's stability was tested, so one may be a saddle point, and too high. For each free atom, up to eight within 2 eV were run in every method. A d-block atom was also run from every high-spin filling of its s and d orbitals, and of their hybrids. Under about 100 eV, Hartree–Fock then made a like search of its own for the pair, and gives the lower of its two results. MP2 and CCSD(T) weren't run on that search's states.", "correlated_methods": "CCSD(T) is unrestricted MP2 in the triple-zeta basis, plus the difference between CCSD(T) and MP2 in the double-zeta one, without its highest empty orbitals. For the pair it's the lowest over the configurations that are lowest in r²SCAN, ωB97M-V or MP2. A run with an amplitude over 0.6 has broken down, and isn't counted, for the pair or for an atom. CCSD(T) also needs the same Hartree–Fock determinant in both bases. So under 100 eV it isn't given where a jump in the difference between their MP2 correlation energies suggests otherwise, as at about 0.2% of points. MP2 and CCSD(T) correlate the outer 18 of the 92 electrons, and are given only at distances where a gap still lies between those and the rest. In MP2 tests of four heavy pairs that freeze shallow shells, that raised the repulsion by up to 4% at 20 to 110 eV, and by up to 16% at a few eV.", "formulas": "ZBL, Kr–C and Molière aren't calculations of this pair. They're the general screened Coulomb formulas that simulators of sputtering and implantation use, with the last two on Firsov's screening length, as in SDTrimSP's manual (Mutzke et al., report IPP 2019-02).", "numerical_checks": "A sample of 89 pairs was searched again, about twice as widely. Atoms with open d shells are the hardest to search, and there is one such atom in 39 of those pairs, and two in 14. Of the sample's 1845 distances, the second search was over 0.05 eV lower at 5 (at worst by 0.08 eV, for Mg–La at 2.2 Å, or 4% of its energy of 2.11 eV), and the first at 4 (at worst by 0.12 eV, for Br–Zr at 2 Å, or 7.1% of its energy of -1.67 eV). At 24 test geometries of 12 pairs, a much finer grid, exact integrals on the same density, and dropping fewer nearly dependent functions each moved r²SCAN's repulsion by at most 0.004 eV, and at most 0.7%.", "lab_check": "This sort of pair hasn't been checked against measurements, which we have only for pairs of noble gases. Pairs of noble gases missed our check against 26 curves of 14 pairs, which were fitted to the scattering of fast beams between 1954 and 1974, and mostly come from one review (Leonas, Sov. Phys. Usp. 15, 266 (1973)). At the middles of those curves, from 0.4 to 78 eV, r²SCAN's closest approach is off by a mean 5.4% (the mark was 5%, the signed mean is +3.7% and the worst 13%), CCSD(T)'s by 5.4% and the ZBL formula's by 9.7%. In its changes between pairs, of a mean 0.61 Å, r²SCAN is off by 21% (the mark was a third), with the right sign in 219 of the 222 over 0.1 Å.", "doubts": ["CCSD(T) puts the free La atom's configuration that is lowest in r²SCAN 0.4 eV over another. So the two methods' curves end in unlike atoms, and r²SCAN's last few eV are less sure, as are the formulas' errors against them.", "Some of these results are doubtful; see the notes after them."], "free_atoms_in_r²SCAN": {"Br": {"spin": 1, "highest_filled_level_eV": -7.75}, "La": {"spin": 3, "highest_filled_level_eV": -2.94, "spin_in_other_methods": {"LDA": 1, "PBE0": 1, "ωB97M-V": 1, "MP2": 1, "CCSD(T)": 1}}}, "energies_eV": [{"distance_Å": 0.3, "r²SCAN": 11394.8, "LDA": 11367.4, "PBE0": 11388.8, "ωB97M-V": 11395.0, "Hartree–Fock": 11410.9, "ZBL": 11928.3, "Kr–C": 11219.3, "Molière": 11978.9}, {"distance_Å": 0.35, "r²SCAN": 7737.8, "LDA": 7715.4, "PBE0": 7734.1, "ωB97M-V": 7739.3, "Hartree–Fock": 7756.7, "ZBL": 7973.1, "Kr–C": 7478.7, "Molière": 8361.8}, {"distance_Å": 0.4, "r²SCAN": 5292.4, "LDA": 5274.2, "PBE0": 5290.0, "ωB97M-V": 5294.3, "Hartree–Fock": 5310.1, "MP2": 5303.9, "CCSD(T)": 5305.7, "ZBL": 5517.0, "Kr–C": 5148.9, "Molière": 6017.4}, {"distance_Å": 0.45, "r²SCAN": 3747.0, "LDA": 3731.2, "PBE0": 3745.6, "ωB97M-V": 3748.8, "Hartree–Fock": 3765.4, "MP2": 3759.0, "CCSD(T)": 3760.4, "ZBL": 3924.6, "Kr–C": 3638.7, "Molière": 4425.0}, {"distance_Å": 0.5, "r²SCAN": 2750.1, "LDA": 2736.1, "PBE0": 2749.2, "ωB97M-V": 2751.9, "Hartree–Fock": 2768.7, "MP2": 2762.4, "CCSD(T)": 2763.5, "ZBL": 2855.2, "Kr–C": 2627.6, "Molière": 3306.2}, {"distance_Å": 0.6, "r²SCAN": 1589.0, "LDA": 1578.9, "PBE0": 1588.8, "ωB97M-V": 1591.6, "Hartree–Fock": 1604.5, "ZBL": 1592.5, "Kr–C": 1443.2, "Molière": 1908.9}, {"distance_Å": 0.7, "r²SCAN": 944.4, "LDA": 935.5, "PBE0": 944.3, "ωB97M-V": 946.3, "Hartree–Fock": 959.1, "MP2": 954.1, "CCSD(T)": 954.5, "ZBL": 936.2, "Kr–C": 835.8, "Molière": 1137.0}, {"distance_Å": 0.8, "r²SCAN": 568.9, "LDA": 561.9, "PBE0": 569.2, "ωB97M-V": 570.4, "Hartree–Fock": 582.4, "MP2": 575.4, "CCSD(T)": 576.7, "ZBL": 572.3, "Kr–C": 503.1, "Molière": 692.1}, {"distance_Å": 0.9, "r²SCAN": 360.0, "LDA": 354.5, "PBE0": 360.5, "ωB97M-V": 361.4, "Hartree–Fock": 371.8, "MP2": 365.4, "CCSD(T)": 366.7, "ZBL": 360.8, "Kr–C": 311.6, "Molière": 428.1}, {"distance_Å": 1.0, "r²SCAN": 238.6, "LDA": 233.8, "PBE0": 239.1, "ωB97M-V": 239.8, "Hartree–Fock": 249.2, "MP2": 243.1, "CCSD(T)": 244.4, "ZBL": 233.3, "Kr–C": 197.1, "Molière": 268.1}, {"distance_Å": 1.1, "r²SCAN": 162.5, "LDA": 158.1, "PBE0": 162.8, "ωB97M-V": 163.5, "Hartree–Fock": 171.6, "MP2": 166.3, "CCSD(T)": 167.5, "ZBL": 154.3, "Kr–C": 126.6, "Molière": 169.6}, {"distance_Å": 1.2, "r²SCAN": 111.7, "LDA": 108.1, "PBE0": 112.0, "ωB97M-V": 112.8, "Hartree–Fock": 119.7, "MP2": 115.2, "CCSD(T)": 116.1, "ZBL": 104.0, "Kr–C": 82.35, "Molière": 108.2}, {"distance_Å": 1.3, "r²SCAN": 76.63, "LDA": 73.37, "PBE0": 76.98, "ωB97M-V": 77.57, "Hartree–Fock": 83.27, "MP2": 79.64, "CCSD(T)": 80.53, "ZBL": 71.44, "Kr–C": 54.08, "Molière": 69.53}, {"distance_Å": 1.4, "r²SCAN": 51.96, "LDA": 49.11, "PBE0": 52.11, "ωB97M-V": 52.67, "Hartree–Fock": 57.79, "MP2": 54.2, "CCSD(T)": 54.89, "ZBL": 49.87, "Kr–C": 35.78, "Molière": 44.93}, {"distance_Å": 1.5, "r²SCAN": 34.93, "LDA": 32.43, "PBE0": 35.0, "ωB97M-V": 35.56, "Hartree–Fock": 40.03, "MP2": 36.56, "CCSD(T)": 37.19, "ZBL": 35.34, "Kr–C": 23.82, "Molière": 29.19}, {"distance_Å": 1.6, "r²SCAN": 22.72, "LDA": 20.61, "PBE0": 22.8, "ωB97M-V": 23.28, "Hartree–Fock": 27.15, "MP2": 23.9, "CCSD(T)": 24.48, "ZBL": 25.38, "Kr–C": 15.94, "Molière": 19.04}, {"distance_Å": 1.8, "r²SCAN": 8.184, "LDA": 6.17, "PBE0": 8.033, "ωB97M-V": 8.21, "Hartree–Fock": 11.53, "MP2": 8.452, "CCSD(T)": 8.998, "ZBL": 13.57, "Kr–C": 7.227, "Molière": 8.2}, {"distance_Å": 2.0, "r²SCAN": 0.948, "LDA": -0.722, "PBE0": 0.775, "ωB97M-V": 0.845, "Hartree–Fock": 3.466, "MP2": 0.898, "CCSD(T)": 1.358, "ZBL": 7.547, "Kr–C": 3.321, "Molière": 3.575}, {"distance_Å": 2.2, "r²SCAN": -2.601, "LDA": -3.872, "PBE0": -2.64, "ωB97M-V": -2.67, "Hartree–Fock": -0.686, "MP2": -2.712, "CCSD(T)": -2.346, "ZBL": 4.327, "Kr–C": 1.542, "Molière": 1.574}, {"distance_Å": 2.4, "r²SCAN": -4.203, "LDA": -5.105, "PBE0": -4.127, "ωB97M-V": -4.174, "Hartree–Fock": -2.713, "MP2": -4.264, "CCSD(T)": -3.98, "ZBL": 2.538, "Kr–C": 0.722, "Molière": 0.699}], "closest_approach": {"about": "The turning point of a head-on collision with that energy in the centre-of-mass frame, by interpolating each method's energies.", "values": [{"energy_eV": 1, "distance_Å": {"r²SCAN": 1.998, "LDA": 1.933, "PBE0": 1.991, "ωB97M-V": 1.994, "Hartree–Fock": 2.101, "MP2": 1.996, "CCSD(T)": 2.014, "ZBL": 2.765, "Kr–C": 2.314, "Molière": 2.312}, "formulas'_errors_in_%_of_r²SCAN's_distance": {"ZBL": 38.4, "Kr–C": 15.8, "Molière": 15.7}, "of_the_methods_but_Hartree–Fock": {"spread_in_%_of_r²SCAN's_distance": 4.0, "against_ZBL": "all stop the atoms closer together"}}, {"energy_eV": 3, "distance_Å": {"r²SCAN": 1.927, "LDA": 1.874, "PBE0": 1.921, "ωB97M-V": 1.925, "Hartree–Fock": 2.017, "MP2": 1.928, "CCSD(T)": 1.943, "ZBL": 2.337, "Kr–C": 2.026, "Molière": 2.043}, "formulas'_errors_in_%_of_r²SCAN's_distance": {"ZBL": 21.2, "Kr–C": 5.1, "Molière": 6.0}, "of_the_methods_but_Hartree–Fock": {"spread_in_%_of_r²SCAN's_distance": 3.6, "against_ZBL": "all stop the atoms closer together"}}, {"energy_eV": 10, "distance_Å": {"r²SCAN": 1.766, "LDA": 1.731, "PBE0": 1.763, "ωB97M-V": 1.767, "Hartree–Fock": 1.829, "MP2": 1.772, "CCSD(T)": 1.782, "ZBL": 1.903, "Kr–C": 1.717, "Molière": 1.753}, "formulas'_errors_in_%_of_r²SCAN's_distance": {"ZBL": 7.8, "Kr–C": -2.7, "Molière": -0.7}, "of_the_methods_but_Hartree–Fock": {"spread_in_%_of_r²SCAN's_distance": 2.9, "against_ZBL": "all stop the atoms closer together"}}, {"energy_eV": 30, "distance_Å": {"r²SCAN": 1.536, "LDA": 1.518, "PBE0": 1.537, "ωB97M-V": 1.541, "Hartree–Fock": 1.575, "MP2": 1.548, "CCSD(T)": 1.553, "ZBL": 1.549, "Kr–C": 1.443, "Molière": 1.494}, "formulas'_errors_in_%_of_r²SCAN's_distance": {"ZBL": 0.8, "Kr–C": -6.1, "Molière": -2.8}, "of_the_methods_but_Hartree–Fock": {"spread_in_%_of_r²SCAN's_distance": 2.2, "against_ZBL": "they disagree on the sign"}}, {"energy_eV": 100, "distance_Å": {"r²SCAN": 1.229, "LDA": 1.22, "PBE0": 1.23, "ωB97M-V": 1.232, "Hartree–Fock": 1.25, "MP2": 1.239, "CCSD(T)": 1.241, "ZBL": 1.21, "Kr–C": 1.155, "Molière": 1.218}, "formulas'_errors_in_%_of_r²SCAN's_distance": {"ZBL": -1.6, "Kr–C": -6.1, "Molière": -1.0}, "of_the_methods_but_Hartree–Fock": {"spread_in_%_of_r²SCAN's_distance": 1.7, "against_ZBL": "all stop the atoms farther apart"}}, {"energy_eV": 300, "distance_Å": {"r²SCAN": 0.943, "LDA": 0.939, "PBE0": 0.944, "ωB97M-V": 0.944, "Hartree–Fock": 0.952, "MP2": 0.947, "CCSD(T)": 0.948, "ZBL": 0.942, "Kr–C": 0.908, "Molière": 0.976}, "formulas'_errors_in_%_of_r²SCAN's_distance": {"ZBL": -0.2, "Kr–C": -3.7, "Molière": 3.4}, "of_the_methods_but_Hartree–Fock": {"spread_in_%_of_r²SCAN's_distance": 1.0, "against_ZBL": "they disagree on the sign"}}, {"energy_eV": 1000, "distance_Å": {"r²SCAN": 0.689, "LDA": 0.687, "PBE0": 0.689, "ωB97M-V": 0.689, "Hartree–Fock": 0.692, "MP2": 0.691, "CCSD(T)": 0.691, "ZBL": 0.687, "Kr–C": 0.666, "Molière": 0.726}, "formulas'_errors_in_%_of_r²SCAN's_distance": {"ZBL": -0.2, "Kr–C": -3.3, "Molière": 5.3}, "of_the_methods_but_Hartree–Fock": {"spread_in_%_of_r²SCAN's_distance": 0.5, "against_ZBL": "they disagree on the sign"}}, {"energy_eV": 3000, "distance_Å": {"r²SCAN": 0.4855, "LDA": 0.4847, "PBE0": 0.4854, "ωB97M-V": 0.4856, "Hartree–Fock": 0.4865, "MP2": 0.4863, "CCSD(T)": 0.4864, "ZBL": 0.492, "Kr–C": 0.4793, "Molière": 0.517}, "formulas'_errors_in_%_of_r²SCAN's_distance": {"ZBL": 1.3, "Kr–C": -1.3, "Molière": 6.5}, "of_the_methods_but_Hartree–Fock": {"spread_in_%_of_r²SCAN's_distance": 0.3, "against_ZBL": "all stop the atoms closer together"}}]}, "momentum_transfer_cross_section": {"about": "The classical scattering integral of 1 − cos θ over the impact area, at that energy in the centre-of-mass frame, by our own quadrature. A calculated curve counts only where it's positive, so the pair's attraction is left out. The nuclear stopping is the energy that the moving atom loses to one at rest, integrated over the impact area, and so is that area times half its loss in a head-on collision. It's for the elements' mean masses, and leaves out electronic stopping.", "values": [{"energy_eV": 100, "area_Å²": {"r²SCAN": 5.56, "LDA": 5.47, "PBE0": 5.57, "ωB97M-V": 5.59, "Hartree–Fock": 5.76, "MP2": 5.65, "CCSD(T)": 5.67, "ZBL": 5.33, "Kr–C": 4.8, "Molière": 5.26}, "formulas'_errors_in_%_of_r²SCAN's_area": {"ZBL": -4.1, "Kr–C": -13.7, "Molière": -5.3}, "nuclear_stopping": {"Br on La": {"energy_in_the_laboratory_eV": 158, "eV_Å²": {"r²SCAN": 406.0, "ZBL": 389.0}}, "La on Br": {"energy_in_the_laboratory_eV": 274, "eV_Å²": {"r²SCAN": 706.0, "ZBL": 677.0}}}}, {"energy_eV": 300, "area_Å²": {"r²SCAN": 3.4, "LDA": 3.36, "PBE0": 3.4, "ωB97M-V": 3.41, "Hartree–Fock": 3.48, "MP2": 3.44, "CCSD(T)": 3.45, "ZBL": 3.3, "Kr–C": 3.05, "Molière": 3.48}, "formulas'_errors_in_%_of_r²SCAN's_area": {"ZBL": -3.0, "Kr–C": -10.1, "Molière": 2.3}, "nuclear_stopping": {"Br on La": {"energy_in_the_laboratory_eV": 473, "eV_Å²": {"r²SCAN": 744.0, "ZBL": 722.0}}, "La on Br": {"energy_in_the_laboratory_eV": 822, "eV_Å²": {"r²SCAN": 1290.0, "ZBL": 1260.0}}}}, {"energy_eV": 1000, "area_Å²": {"r²SCAN": 1.82, "LDA": 1.81, "PBE0": 1.82, "ωB97M-V": 1.83, "Hartree–Fock": 1.84, "MP2": 1.84, "CCSD(T)": 1.84, "ZBL": 1.82, "Kr–C": 1.71, "Molière": 2.01}, "formulas'_errors_in_%_of_r²SCAN's_area": {"ZBL": -0.4, "Kr–C": -6.5, "Molière": 10.2}, "nuclear_stopping": {"Br on La": {"energy_in_the_laboratory_eV": 1575, "eV_Å²": {"r²SCAN": 1330.0, "ZBL": 1330.0}}, "La on Br": {"energy_in_the_laboratory_eV": 2738, "eV_Å²": {"r²SCAN": 2310.0, "ZBL": 2310.0}}}}, {"energy_eV": 3000, "area_Å²": {"r²SCAN": 0.962, "LDA": 0.958, "PBE0": 0.962, "ωB97M-V": 0.962, "Hartree–Fock": 0.967, "MP2": 0.962, "CCSD(T)": 0.962, "ZBL": 0.97, "Kr–C": 0.917, "Molière": 1.08}, "formulas'_errors_in_%_of_r²SCAN's_area": {"ZBL": 0.8, "Kr–C": -4.6, "Molière": 12.8}, "nuclear_stopping": {"Br on La": {"energy_in_the_laboratory_eV": 4726, "eV_Å²": {"r²SCAN": 2110.0, "ZBL": 2120.0}}, "La on Br": {"energy_in_the_laboratory_eV": 8215, "eV_Å²": {"r²SCAN": 3660.0, "ZBL": 3690.0}}}}]}, "electronic_states": {"about": "In r²SCAN. The screening is the energy as a share of the bare nuclei's repulsion. The spin is the excess of electrons with one spin over those with the other, or 2S. Where S² is well over S(S + 1), the determinant mixes several spin states, and its spin needn't be the true ground state's. Other methods' spins are given where their lowest configuration's differs. A dipole is positive if the second atom's end is. The next configuration's energy is over the lowest's, and is given only where one that was run lies within 1 eV. It has to differ in its numbers of σ, π, δ or φ electrons, or of doubly filled orbitals.", "values": [{"distance_Å": 0.3, "screening": 0.119, "electrons": "32 σ, 40 π, 16 δ, 4 φ", "spin": 0, "S²": 0.0, "highest_filled_level_eV": -3.88, "dipole_D": -4.04, "starts_tried": 7}, {"distance_Å": 0.35, "screening": 0.0943, "electrons": "33 σ, 39 π, 16 δ, 4 φ", "spin": 2, "S²": 2.0, "highest_filled_level_eV": -3.26, "dipole_D": -1.49, "spin_in_other_methods": {"LDA": 0, "ωB97M-V": 0}, "next_configuration_eV": 0.12, "starts_tried": 19}, {"distance_Å": 0.4, "screening": 0.0737, "electrons": "34 σ, 38 π, 16 δ, 4 φ", "spin": 2, "S²": 2.01, "highest_filled_level_eV": -3.0, "dipole_D": -2.24, "starts_tried": 15}, {"distance_Å": 0.45, "screening": 0.0587, "electrons": "35 σ, 37 π, 16 δ, 4 φ", "spin": 2, "S²": 2.0, "highest_filled_level_eV": -3.15, "dipole_D": 0.26, "spin_in_other_methods": {"LDA": 0, "PBE0": 0, "ωB97M-V": 0, "Hartree–Fock": 0, "MP2": 0, "CCSD(T)": 0}, "next_configuration_eV": 0.14, "starts_tried": 19}, {"distance_Å": 0.5, "screening": 0.0479, "electrons": "36 σ, 36 π, 16 δ, 4 φ", "spin": 0, "S²": 0.0, "highest_filled_level_eV": -4.25, "dipole_D": 0.07, "next_configuration_eV": 0.75, "starts_tried": 20}, {"distance_Å": 0.6, "screening": 0.0332, "electrons": "36 σ, 39 π, 15 δ, 2 φ", "spin": 6, "S²": 12.02, "highest_filled_level_eV": -3.1, "dipole_D": 0.25, "next_configuration_eV": 0.14, "starts_tried": 26}, {"distance_Å": 0.7, "screening": 0.023, "electrons": "36 σ, 40 π, 16 δ", "spin": 0, "S²": 0.95, "highest_filled_level_eV": -3.22, "dipole_D": 0.24, "next_configuration_eV": 0.4, "starts_tried": 20}, {"distance_Å": 0.8, "screening": 0.0158, "electrons": "36 σ, 40 π, 16 δ", "spin": 0, "S²": 0.0, "highest_filled_level_eV": -2.73, "dipole_D": 1.12, "starts_tried": 18}, {"distance_Å": 0.9, "screening": 0.0113, "electrons": "36 σ, 40 π, 16 δ", "spin": 0, "S²": 0.0, "highest_filled_level_eV": -2.5, "dipole_D": 1.92, "starts_tried": 16}, {"distance_Å": 1.0, "screening": 0.00831, "electrons": "36 σ, 40 π, 16 δ", "spin": 0, "S²": 0.0, "highest_filled_level_eV": -2.07, "dipole_D": 2.23, "spin_in_other_methods": {"Hartree–Fock": 2}, "next_configuration_eV": 0.56, "starts_tried": 16}, {"distance_Å": 1.1, "screening": 0.00622, "electrons": "36 σ, 40 π, 16 δ", "spin": 0, "S²": 0.0, "highest_filled_level_eV": -1.76, "dipole_D": 2.11, "spin_in_other_methods": {"Hartree–Fock": 2}, "next_configuration_eV": 0.12, "starts_tried": 19}, {"distance_Å": 1.2, "screening": 0.00466, "electrons": "37 σ, 40 π, 15 δ", "spin": 2, "S²": 2.03, "highest_filled_level_eV": -2.77, "dipole_D": 1.0, "spin_in_other_methods": {"ωB97M-V": 0, "MP2": 0}, "next_configuration_eV": 0.26, "starts_tried": 20}, {"distance_Å": 1.3, "screening": 0.00347, "electrons": "37 σ, 41 π, 14 δ", "spin": 4, "S²": 6.01, "highest_filled_level_eV": -2.21, "dipole_D": 2.61, "spin_in_other_methods": {"LDA": 2, "PBE0": 2, "ωB97M-V": 2, "MP2": 2, "CCSD(T)": 2}, "next_configuration_eV": 0.17, "starts_tried": 21}, {"distance_Å": 1.4, "screening": 0.00253, "electrons": "38 σ, 40 π, 14 δ", "spin": 2, "S²": 2.48, "highest_filled_level_eV": -2.69, "dipole_D": -0.58, "spin_in_other_methods": {"Hartree–Fock": 4}, "next_configuration_eV": 0.16, "starts_tried": 21}, {"distance_Å": 1.5, "screening": 0.00182, "electrons": "39 σ, 40 π, 13 δ", "spin": 2, "S²": 2.01, "highest_filled_level_eV": -2.85, "dipole_D": -1.75, "next_configuration_eV": 0.18, "starts_tried": 20}, {"distance_Å": 1.6, "screening": 0.00127, "electrons": "39 σ, 40 π, 13 δ", "spin": 2, "S²": 2.01, "highest_filled_level_eV": -2.92, "dipole_D": -0.82, "spin_in_other_methods": {"LDA": 0, "ωB97M-V": 0, "MP2": 0, "CCSD(T)": 0}, "next_configuration_eV": 0.52, "starts_tried": 18}, {"distance_Å": 1.8, "screening": 0.000513, "electrons": "39 σ, 40 π, 13 δ", "spin": 2, "S²": 2.0, "highest_filled_level_eV": -2.58, "dipole_D": 0.68, "spin_in_other_methods": {"LDA": 0, "PBE0": 0, "ωB97M-V": 0, "Hartree–Fock": 0, "MP2": 0, "CCSD(T)": 0}, "next_configuration_eV": 0.09, "starts_tried": 19}, {"distance_Å": 2.0, "screening": 6.6e-05, "electrons": "39 σ, 40 π, 13 δ", "spin": 2, "S²": 2.0, "highest_filled_level_eV": -2.6, "dipole_D": 1.56, "spin_in_other_methods": {"LDA": 0, "PBE0": 0, "ωB97M-V": 0, "Hartree–Fock": 0, "MP2": 0, "CCSD(T)": 0}, "next_configuration_eV": 0.07, "starts_tried": 18}, {"distance_Å": 2.2, "screening": -0.000199, "electrons": "39 σ, 40 π, 13 δ", "spin": 2, "S²": 2.0, "highest_filled_level_eV": -2.78, "dipole_D": 2.27, "spin_in_other_methods": {"LDA": 0, "PBE0": 0, "ωB97M-V": 0, "MP2": 0, "CCSD(T)": 0}, "next_configuration_eV": 0.2, "starts_tried": 17}, {"distance_Å": 2.4, "screening": -0.000351, "electrons": "39 σ, 40 π, 13 δ", "spin": 2, "S²": 2.0, "highest_filled_level_eV": -3.01, "dipole_D": 3.1, "spin_in_other_methods": {"LDA": 0, "ωB97M-V": 0, "MP2": 0, "CCSD(T)": 0}, "next_configuration_eV": 0.37, "starts_tried": 17}]}, "convergence_with_the_basis": [{"distance_Å": 0.5, "r²SCAN_eV": {"double_zeta": 2790.1, "triple_zeta": 2750.1, "quadruple_zeta": 2737.8}, "triple_over_quadruple_in_%": 0.4}, {"distance_Å": 0.9, "r²SCAN_eV": {"double_zeta": 365.0, "triple_zeta": 360.0, "quadruple_zeta": 358.2}, "triple_over_quadruple_in_%": 0.5}, {"distance_Å": 1.5, "r²SCAN_eV": {"double_zeta": 35.27, "triple_zeta": 34.93, "quadruple_zeta": 34.7}, "triple_over_quadruple_in_%": 0.6}, {"distance_Å": 1.8, "r²SCAN_eV": {"double_zeta": 8.284, "triple_zeta": 8.184, "quadruple_zeta": 8.086}, "triple_over_quadruple_in_%": 1.2}], "against_VASP": {"about": "How close VASP's PAW files can come. These are other runs than those above: r²SCAN without spin and with Fermi smearing of 0.3 eV, for the pair and its atoms, so that both codes treat spin and occupations alike. The values are free energies. VASP had its PBE-made files, a cubic box of 11 Å and the stated cutoff. Its error is against PySCF with all electrons, and includes those of its frozen cores, its overlapping spheres, its cutoff and its box, and that of PySCF's basis. The box's reached 3.5% in tests with Cs, at 3 eV. VASP's error is given as a percentage only where the all-electron repulsion is over 3 eV. A null is a run that didn't converge or finish, as VASP's may not where its spheres overlap far.", "values": [{"distance_Å": 1.0, "all_electrons_eV": 238.9, "VASP_eV": {"Br and La_s at 400 eV": 156.8, "Br and La at 400 eV": 213.1, "Br_GW and La_GW at 900 eV": 233.3}, "error_in_%": {"Br and La_s at 400 eV": -34.3, "Br and La at 400 eV": -10.8, "Br_GW and La_GW at 900 eV": -2.4}}, {"distance_Å": 1.1, "all_electrons_eV": 162.6, "VASP_eV": {"Br and La_s at 400 eV": 115.6, "Br and La at 400 eV": 154.0, "Br_GW and La_GW at 900 eV": 166.5}, "error_in_%": {"Br and La_s at 400 eV": -28.9, "Br and La at 400 eV": -5.3, "Br_GW and La_GW at 900 eV": 2.4}}, {"distance_Å": 1.2, "all_electrons_eV": 111.9, "VASP_eV": {"Br and La_s at 400 eV": 85.78, "Br and La at 400 eV": 109.1, "Br_GW and La_GW at 900 eV": 115.6}, "error_in_%": {"Br and La_s at 400 eV": -23.4, "Br and La at 400 eV": -2.6, "Br_GW and La_GW at 900 eV": 3.3}}, {"distance_Å": 1.3, "all_electrons_eV": 77.07, "VASP_eV": {"Br and La_s at 400 eV": 63.86, "Br and La at 400 eV": 75.65, "Br_GW and La_GW at 900 eV": 78.65}, "error_in_%": {"Br and La_s at 400 eV": -17.1, "Br and La at 400 eV": -1.8, "Br_GW and La_GW at 900 eV": 2.1}}, {"distance_Å": 1.4, "all_electrons_eV": 52.39, "VASP_eV": {"Br and La_s at 400 eV": 47.54, "Br and La at 400 eV": 51.79, "Br_GW and La_GW at 900 eV": 53.04}, "error_in_%": {"Br and La_s at 400 eV": -9.3, "Br and La at 400 eV": -1.2, "Br_GW and La_GW at 900 eV": 1.2}}, {"distance_Å": 1.5, "all_electrons_eV": 35.17, "VASP_eV": {"Br and La_s at 400 eV": 35.14, "Br and La at 400 eV": 35.01, "Br_GW and La_GW at 900 eV": 35.43}, "error_in_%": {"Br and La_s at 400 eV": -0.1, "Br and La at 400 eV": -0.5, "Br_GW and La_GW at 900 eV": 0.7}}, {"distance_Å": 1.6, "all_electrons_eV": 23.05, "VASP_eV": {"Br and La_s at 400 eV": 25.2, "Br and La at 400 eV": 23.04, "Br_GW and La_GW at 900 eV": 23.11}, "error_in_%": {"Br and La_s at 400 eV": 9.3, "Br and La at 400 eV": -0.1, "Br_GW and La_GW at 900 eV": 0.2}}, {"distance_Å": 1.8, "all_electrons_eV": 8.444, "VASP_eV": {"Br and La_s at 400 eV": 10.15, "Br and La at 400 eV": 8.414, "Br_GW and La_GW at 900 eV": 8.368}, "error_in_%": {"Br and La_s at 400 eV": 20.2, "Br and La at 400 eV": -0.4, "Br_GW and La_GW at 900 eV": -0.9}}, {"distance_Å": 2.0, "all_electrons_eV": 1.211, "VASP_eV": {"Br and La_s at 400 eV": 1.758, "Br and La at 400 eV": 1.146, "Br_GW and La_GW at 900 eV": 1.134}}, {"distance_Å": 2.2, "all_electrons_eV": -2.301, "VASP_eV": {"Br and La_s at 400 eV": -2.168, "Br and La at 400 eV": -2.356, "Br_GW and La_GW at 900 eV": -2.351}}, {"distance_Å": 2.4, "all_electrons_eV": -3.876, "VASP_eV": {"Br and La_s at 400 eV": -3.843, "Br and La at 400 eV": -3.907, "Br_GW and La_GW at 900 eV": -3.902}}]}, "notes_on_the_results": {"doubts": ["At 1.4 Å a coupled-cluster amplitude is over 0.25, so one determinant describes the pair poorly, and MP2 and CCSD(T) are less sure there."]}, "run_times": ["a free atom's levels in PySCF, in r²SCAN and then Hartree–Fock, to choose its frozen core, 2 runs (1 atoms): 5 to 38 s each on 16 vCPUs (AMD EPYC).", "all-electron runs of a free atom in PySCF: a search of its configurations in r²SCAN, and then LDA, PBE0, ωB97M-V, Hartree–Fock, MP2 and CCSD(T), 2 runs (1 atoms): 47 to 1,109 s each on 16 vCPUs (AMD EPYC, Intel Xeon).", "all-electron runs of the pair at each distance in PySCF: a search of its configurations in r²SCAN, and then LDA, PBE0, ωB97M-V, Hartree–Fock, MP2 and CCSD(T) (2 atoms): 10,050 s on 32 vCPUs (AMD EPYC).", "a search of the pair's configurations, in all-electron Hartree–Fock in PySCF (2 atoms): 9,480 s on 16 vCPUs (AMD EPYC).", "all-electron runs of a free atom in PySCF, from each high-spin filling of its s and d orbitals: r²SCAN, LDA, PBE0, ωB97M-V, Hartree–Fock, MP2 and CCSD(T) (1 atoms): 570 s on 16 vCPUs (AMD EPYC).", "all-electron r²SCAN single points without spin in PySCF, of the pair and its atoms (2 atoms): 190 s on 16 vCPUs (AMD EPYC)."]}